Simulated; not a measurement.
{"formula": "MgPd4Au3", "space_group": "I4/mmm", "property": "surface energy and work function", "of": {"face": "(1 0 1)", "terminations": ["Pd, with Au at 0.48 Å and Pd at 0.96 Å beneath it as cut", "Au, with Pd at 0.50 Å and Mg at 0.98 Å beneath it as cut"]}, "method": {"name": "r²SCAN on a slab", "program": "dft", "known_error": "In our r²SCAN tests, work functions were 0.2 eV too low on average and up to 0.7 (37 faces of 16 crystals), and five elements' mean surface energies within 21% of measurement; compounds' are untested."}, "notes": ["The surface stress is rough: in our test on one face of a metal, it went from 0.8 to 1.9 N/m with the mesh and the thickness.", "The slab's two sides differ, so its energy and stress are their means, and any pair of numbers is in the order of the terminations.", "The slab is bare and stoichiometric. A learned potential (PET-OMat) chose its cut and starting positions, from which r²SCAN relaxed it, with its middle held. A reconstruction may have been missed, and no other thickness was tried.", "The values leave out spin–orbit coupling."], "values": {"mean_surface_energy_J_per_m2": 1.55, "work_function_eV": [5.02, 4.81], "mean_tensile_surface_stress_averaged_over_directions_N_per_m": 1.4, "outer_atoms_move_out_from_slab_middle_A": [{"Pd": -0.25}, {"Au": -0.12}]}, "structure": {"cell": {"a": 4.035, "c": 15.687}, "sites": [["Mg", "2a", 0, 0, 0], ["Pd", "8g", 0, 0.5, 0.1224], ["Au", "2b", 0, 0, 0.5], ["Au", "4e", 0, 0, 0.2511]], "relaxed_in": "r²SCAN", "starting_structure": "a calculated one from the Alexandria database", "slab": {"atoms": 24, "thickness_A": 11.7, "surface_cell": {"a": 4.04, "b": 8.35, "gamma": 104.0}}}, "ground_state": {"method": "r²SCAN", "program": "dft", "energy_above_hull_meV_per_atom": 11, "magnetic_order": "none"}, "notes_on_the_results": {"notes": ["The cut breaks 24.5 Pd–Au (2.78 to 2.85 Å), 12.2 Pd–Pd (2.85 Å), 6.1 Au–Au (2.85 Å), 6.1 Mg–Au (2.85 Å) and 6.1 Mg–Pd (2.78 Å) bonds per nm², for the two new faces together.", "Another cut of this face gives 1.54 J/m², as the mean of its two sides.", "Another cut of this face gives 1.58 J/m²."]}, "run_times": {"this_property": ["The learned potential PET-OMat, first guess at the structure, which DFT may not use (8 atoms): 9 s on 4 vCPUs (AMD EPYC).", "The learned potential PET-OMat, screening and relaxations of candidate slabs, 3 runs (at most 112 atoms): from 39 s (1 face) to 2.5 min (14 faces) on 16 vCPUs, summing to 3.9 min.", "r²SCAN relaxation in a fixed cell, 5 runs (cell with vacuum): from 18 s (16 atoms, 81 k-points, 3 steps) to 3.7 min (48 atoms, 25 k-points, 4 steps) on 16 vCPUs (Intel Xeon), summing to 9.5 min.", "r²SCAN single point, 6 runs: from 1.7 min (8 atoms, 1,740 k-points) to 5.2 min (48 atoms, 49 k-points, cell with vacuum) on 16 vCPUs (Intel Xeon), summing to 16 min.", "r²SCAN single point, 3 runs: from 86 s (16 atoms, 196 k-points, cell with vacuum) to 3.2 min (8 atoms, 1,666 k-points) on 4 vCPUs (Intel Xeon), summing to 6.4 min.", "Together these used 8.3 vCPU-hours.", "These runs were for 5 cuts of its faces together."]}}